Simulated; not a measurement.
{"formula": "Ba2Sr6Ni", "space_group": "Fm-3m", "property": "plasma frequency and Fermi velocity", "method": {"name": "r²SCAN", "program": "The DFT code and BoltzTraP2 26.3.1", "known_error": "In our tests on 28 metals, its plasma frequencies missed the measured ones by 13% in the median and were mostly too high, most of all in the magnets Fe and FeSn, at 1.7 and 2.6 times the measured."}, "notes": ["BoltzTraP2 interpolated the bands from 752 irreducible k-points. The sums over the Fermi surface are at 300 K, without spin–orbit coupling. The plasma frequency is Drude's, unscreened. All electrons are taken to have one mean free path λ, which isn't calculated. Correlations that make electrons heavier are left out.", "These are the figures of the magnetic order that is given, and can change much with that order."], "caution": "The crystal's structure or ground state is in some doubt; see the notes after the results.", "structure": {"cell": {"a": 12.316}, "sites": [["Ba", "8c", 0.25, 0.25, 0.25], ["Sr", "24e", 0.241, 0, 0], ["Ni", "4a", 0, 0, 0]], "relaxed_in": "r²SCAN", "starting_structure": "a calculated one from the Alexandria database"}, "values": {"plasma_frequency_eV": 1.81, "rms_fermi_velocity_1e5_m_per_s": 2.95, "resistivity_times_mean_free_path_1e-16_ohm_m2": 48.5, "spin_polarisation_of_current_percent": -8}, "ground_state": {"method": "r²SCAN", "program": "dft", "energy_above_hull_meV_per_atom": 24, "magnetic_order": "ferromagnetic"}, "notes_on_the_results": {"notes": ["The mean plasma frequency is 1.23 eV for the majority spin and 1.32 eV for the minority spin, which add in squares. In these sums the two spins have 0.36 and 0.39 states per eV and atom, with root-mean-square velocities of 2.89 and 3.00 × 10⁵ m/s. With one relaxation time, the current's spin polarisation is 8%, in favour of the minority spin.", "The remaining notes are on the crystal's structure and ground state.", "DFT often gives a metal weak moments that the real one lacks, so this one's may not be real."]}, "run_times": {"this_property": ["r²SCAN single point with band energies, 11 runs (9 atoms, 6×6×6 k-mesh, spin-polarised): from 22 s (bands at 16 k-points) to 90 s (bands at 752 k-points) on 16 vCPUs (AMD EPYC), summing to 8.4 min.", "BoltzTraP2, band interpolation and Boltzmann transport, 6 runs (9 atoms, 14 bands): from 3 s (56 irreducible k-points) to 24 s (752 irreducible k-points) on 4 vCPUs (AMD EPYC), summing to 47 s.", "Together these used 2.3 vCPU-hours."]}}